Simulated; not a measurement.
{"formula": "InAl2P3", "space_group": "Cc", "property": "point defect", "of": {"defect": "P vacancy", "site": ["P", "4a", 0.137, 0.093, 0.3906]}, "method": {"name": "HSE06 supercell at one k-point, with the atoms held where r²SCAN left them after a search in PBEsol, and corrected for its size", "program": "VASP 6.6.1, with our DFT code for the band gap and the permittivities, and pydefect 0.10.1 for the correction", "known_error": "Seven anion vacancies' levels were 0.5 eV from measured ones on average."}, "notes": ["The remaining notes are on the crystal's structure and ground state.", "The gap in r²SCAN is typically 20 to 30% too narrow, by our tests."], "caution": "Some of these results are doubtful; see the notes after them.", "values": {"host_band_gap_eV": 2.32, "stable_charges": [3, 1, -1], "further_charges_may_be_stable": true, "transition_levels": [{"charges": "+3/+1", "above_valence_band_eV": 0.23, "below_conduction_band_eV": 2.09}, {"charges": "+1/-1", "above_valence_band_eV": 1.47, "below_conduction_band_eV": 0.85}]}, "structure": {"cell": {"a": 6.87, "b": 11.917, "c": 6.865, "beta": 109.34}, "sites": [["In", "4a", 0, 0.0863, 0], ["Al", "4a", 0.0002, 0.4172, 1], ["Al", "4a", 0.0007, 0.2535, 0.5006], ["P", "4a", 0.1067, 0.4179, 0.3672], ["P", "4a", 0.1331, 0.2609, 0.869], ["P", "4a", 0.137, 0.093, 0.3906]], "relaxed_in": "r²SCAN", "starting_structure": "a calculated one from the Alexandria database"}, "ground_state": {"method": "r²SCAN", "program": "our DFT code", "energy_above_hull_meV_per_atom": 3, "magnetic_order": "none"}, "notes_on_the_results": {"notes": ["Charges from +3 to −3 were calculated, in a supercell of 48 atoms whose images lie 10.5 Å apart. There, at one mean-value k-point, away from Γ, VASP relaxed 21 defect structures with PBEsol, and then, with r²SCAN, the best at each charge that the defect held. A relaxation stops, often at its first step in the second functional, once it is predicted to gain under 4 meV more in the first or 8 meV in the second, and that gain is counted. One that runs out of steps may have up to 50 meV left. The size correction (after Kumagai and Oba) uses a static permittivity of 10.4 to 10.5 by axis. Of three sites it is on the one that is lowest at a charge of +3, by 0.24 and 0.28 eV in PBEsol. Its other charges were started only there, and on another site its levels may differ.", "VASP then ran HSE06 on seven of the defect's structures and on the perfect cell, with the atoms held. Those are the states that were stable in r²SCAN or might become so, and the hybrid hasn't tested any other charge. The valence-band top is the perfect cell's highest level, moved by r²SCAN's step from its k-point to the true top, and the gap of 2.3 eV is HSE06's by our DFT code.", "As the Fermi level rises through the gap, the defect's charge goes from +3 to +1, then −1. (+3/+1) lies 0.23 eV above the valence-band top and 2.09 eV below the conduction-band bottom. It takes more than one electron at once (negative U), and there the charge +2 lies 0.19 eV higher. (+1/−1) lies 1.47 eV above the valence-band top and 0.85 eV below the conduction-band bottom. It takes more than one electron at once, but there the charge 0 lies 0.01 eV higher, so near that a negative U isn't shown.", "Counting from the valence-band top, the study from r²SCAN's energies, in the same gap, has (+3/+1) at 0.18 eV; (+1/0) at 1.43 eV; (0/−1) at 1.52 eV.", "At a charge of +3, its 2 nearest Al (at first 2.36 Å away) move about 0.55 Å outwards, and its 2 nearest In (at first 2.54 Å away) move about 0.5 Å outwards. At a charge of +1, its 2 nearest Al (at first 2.36 Å away) move by 0.2 to 0.4 Å outwards, and its 2 nearest In (at first 2.54 Å away) move about 0.4 Å inwards. At a charge of −1, its 2 nearest Al (at first 2.36 Å away) move about 0.15 Å inwards, and its 2 nearest In (at first 2.54 Å away) move about 0.5 Å inwards.", "That near the valence-band top, and at so high a charge, (+3/+1) may not lie in the gap at all, given the error of the correction for the cell's size."]}, "run_times": {"this_property": ["Our DFT code, r²SCAN single point (12 atoms, 36 k-points): 9 s on 4 vCPUs (Intel Xeon 6975P-C).", "Our DFT code, HSE06 single point (12 atoms, 36 k-points): 42 s on 16 vCPUs (AMD EPYC).", "Our DFT code, r²SCAN single point with band energies (12 atoms, 80 k-points, bands at 4 k-points): 13 s on 4 vCPUs (Intel Xeon Platinum 8375C).", "Our DFT code, r²SCAN DFPT Γ-point phonons, permittivity and Born charges with their ground state (12 atoms, 4×4×4 k-mesh, 6×6×6 k-mesh for the density and further k-points of its own for the field's response): 7 s on one H100 GPU.", "pydefect, finite-size charge corrections, 30 runs: 2 s each on 4 vCPUs, summing to 60 s.", "Its runs, timed or not, include those on the perfect crystal, and the semilocal search for the defect's structures."]}}